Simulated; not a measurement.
{"formula": "Ni6SiS2", "space_group": "I4mm", "property": "altermagnetism and spin splitting", "method": {"name": "r²SCAN", "program": "dft", "known_error": "Its classing of a given order agreed with a second analysis for all 137 antiferromagnets in our tests, so it is as sure as the calculated order and structure."}, "caution": "The crystal's structure or ground state is in some doubt; see the notes after the results.", "structure": {"cell": {"a": 3.484, "c": 17.706}, "sites": [["Ni", "2a", 0, 0, 0], ["Ni", "2a", 0, 0, 0.292], ["Ni", "4b", 0, 0.5, 0.0973], ["Ni", "4b", 0, 0.5, 0.4022], ["Si", "2a", 0, 0, 0.4981], ["S", "2a", 0, 0, 0.1723], ["S", "2a", 0, 0, 0.8188]], "relaxed_in": "r²SCAN", "starting_structure": "a calculated one, made by putting other elements into a structure from the Materials Project or the Crystallography Open Database and relaxing it with the learned potential PET-OMat"}, "values": {"is_altermagnet": false, "largest_spin_moment_within_a_sphere_μB": 0.37}, "ground_state": {"method": "r²SCAN", "program": "dft", "energy_above_hull_meV_per_atom": 39, "magnetic_order": "antiferromagnetic"}, "notes_on_the_results": {"notes": ["In the calculated order, spins are opposed in half of the Ni2–Ni2 pairs at 3.48 Å and in all at 4.93 Å. An element's sites are numbered as they come in the structure. The real crystal's pattern can be another.", "It isn't an altermagnet, since a translation takes one spin's atoms to the other's, which makes the two spins' bands the same at every k-point. None of the orders that were searched is one.", "The remaining notes are on the crystal's structure and ground state.", "Only some starts reach its moments, and DFT often gives such a metal moments that the real one lacks, so this one's may not be real."]}}